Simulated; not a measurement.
{"formula": "Ba5(BO3)3F", "space_group": "Pnma", "property": "relaxed structure and ground state", "method": {"name": "r²SCAN", "program": "dft", "in_general": "The crystal is relaxed with density functional theory in a plane-wave PAW code, using r²SCAN, a meta-GGA functional, with spin. DFT starts from a learned potential's guess (PET-MAD or PET-OMat) where that lies near the starting structure, and from the starting structure too where the guess goes far. A few collinear magnetic orders are tried wherever a moment survives, and the relaxation keeps the starting symmetry unless such an order lowers it. All this is at 0 K, for perfectly ordered crystals, without zero-point energy, spin–orbit coupling, a Hubbard U or long-range dispersion forces."}, "values": {"volume_Å3_per_atom": 16.21, "density_g_per_cm3": 5.02, "formation_energy_eV_per_atom": -3.139, "cohesive_energy_eV_per_atom": 6.21, "band_gap_eV": 4.63, "least_direct_gap_eV": 4.63, "magnetic_order": "none"}, "structure": {"cell": {"a": 7.634, "b": 14.835, "c": 10.304}, "sites": [["Ba", "4c", 0.2125, 0.25, 0.021], ["Ba", "8d", 0.0258, 0.6103, 0.2525], ["Ba", "8d", 0.2463, 0.1194, 0.3739], ["B", "4c", 0.2212, 0.25, 0.6145], ["B", "8d", 0.1986, 0.0403, 0.0602], ["O", "4c", 0.067, 0.25, 0.5452], ["O", "4c", 0.2194, 0.25, 0.7493], ["O", "4c", 0.3801, 0.25, 0.5507], ["O", "8d", 0.0919, 0.0892, 0.1429], ["O", "8d", 0.2211, 0.0374, 0.6048], ["O", "8d", 0.2252, 0.0681, 0.9332], ["F", "4c", 0.3958, 0.25, 0.2356]], "relaxed_in": "r²SCAN", "starting_structure": "a measured one from the Crystallography Open Database", "before_relaxation": {"space_group": "Pnma", "cell": {"a": 7.608, "b": 14.83, "c": 10.287}, "sites": [["Ba", "4c", 0.2123, 0.25, 0.0207], ["Ba", "8d", 0.0262, 0.6101, 0.2517], ["Ba", "8d", 0.2441, 0.1195, 0.3737], ["B", "4c", 0.2194, 0.25, 0.6147], ["B", "8d", 0.1996, 0.0407, 0.0597], ["O", "4c", 0.0654, 0.25, 0.5461], ["O", "4c", 0.2187, 0.25, 0.7494], ["O", "4c", 0.3794, 0.25, 0.5507], ["O", "8d", 0.0919, 0.0884, 0.1428], ["O", "8d", 0.2193, 0.0373, 0.6052], ["O", "8d", 0.2265, 0.0685, 0.9336], ["F", "4c", 0.3984, 0.25, 0.2351]]}}, "measured": ["Measured at an unlisted temperature: a = 7.608 Å, b = 14.830 Å and c = 10.287 Å (Rashchenko et al., Journal of Applied Crystallography, 2013; COD 2300387). The relaxed volume is 0.5% larger. In the measured cell, the relaxed fractional coordinates put every atom within 0.02 Å of its measured place."], "notes_on_the_results": {"notes": ["Relaxed Ba₅(BO₃)₃F: space group Pnma, 72 atoms in the primitive cell, 16.21 Å³ per atom, 5.02 g/cm³", "Neighbours: Ba1 has 1 F at 2.62 Å and 7 O at 2.64 to 2.85 Å [1 more F at 3.48 Å]. Ba2 has 9 O at 2.62 to 3.21 Å. Ba3 has 2 F at 2.66 and 3.49 Å and 6 O at 2.68 to 2.96 Å [1 more O at 3.63 Å]. B1 and B2 have 3 O at 1.38 to 1.39 Å. O1, O2 and O3 have 1 B at 1.38 to 1.39 Å and 5 Ba at 2.64 to 3.02 Å. O4 has 1 B at 1.38 Å and 4 Ba (3 at 2.68 to 2.85 and 1 at 3.21 Å). O5 has 1 B at 1.38 Å and 3 Ba (1 at 2.62, 1 at 2.68 and 1 at 2.69 Å). O6 has 1 B at 1.39 Å and 4 Ba at 2.73 to 2.86 Å. F has 6 Ba (3 at 2.62 to 2.66 and 3 at 3.48 to 3.49 Å). The shortest Ba–B distance is 3.08 Å and Ba–Ba 3.82 Å.", "Formation energy: −3.139 eV per atom, from bcc Ba (space group Im-3m), α-rhombohedral B (space group R-3m), O₂ molecules and F₂ molecules.", "Magnetism: no moments survive from a start with parallel spins.", "Band gap (r²SCAN): 4.63 eV, direct, at Γ."]}, "run_times": {"this_calculation": ["The learned potential PET-MAD, first guess at the structure, which DFT may not use (72 atoms): 19 s on 4 vCPUs (AMD EPYC).", "r²SCAN single point, 2 runs (72 atoms): 30 s (36 k-points) and 31 s (12 k-points, spin-polarised) on 16 vCPUs (AMD EPYC).", "r²SCAN relaxation (72 atoms, 12 k-points, 5 steps): 22 s on 16 vCPUs (AMD EPYC).", "r²SCAN single point with band energies, 2 runs (72 atoms, 12 k-points): 13 s (bands at 4 k-points) and 54 s (bands at 28 k-points) on 16 vCPUs (AMD EPYC).", "Together these used 41 vCPU-minutes."]}}